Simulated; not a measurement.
{"formula": "Tl2Mo7O22", "space_group": "C2/c", "property": "relaxed structure and formation energy", "method": {"name": "r²SCAN", "program": "our DFT code", "known_error": "On oxides and halides in our tests, it missed measured formation enthalpies by 0.07 eV per atom and volumes by 1% on average. Its competing phases and elements may have used any of our builds. Put on one zero, their energies agreed within 0.13 meV per atom in nine of ten, but about one magnetic run in fifty ended in another state."}, "notes": ["A learned potential took the relaxation's first steps, and DFT finished it. No distortion of lower symmetry was looked for, except any that an order of spins or orbitals brings, so the crystal may be unstable against one.", "The values with spin–orbit coupling rest on a further run, with no atom moved. All the others leave it out. In our tests on six compounds, our DFT code and VASP differed by 0.01 eV per atom on average in the coupling's effect on the formation energy.", "The hull is built from a list of measured and predicted phases of these elements, in the same method. Most of those were relaxed by a learned potential and then loosely by DFT, which in a few left the potential's cell as it was.", "In our tests the cohesive energies of 22 transition metals missed by 0.4 eV per atom on average, and a compound carries its elements' errors in proportion.", "Without spin–orbit coupling, which lowers free atoms of Tl, Pb, Bi and Po, the cohesive energy is too high.", "A label such as Mo1 counts that element's sites, in the structure's order.", "The formation energy is relative to hcp Tl, bcc Mo and O₂ molecules.", "Our list of phases has no other structure of this formula, so none was compared.", "The gap in r²SCAN is typically 20 to 30% too narrow, by our tests."], "values": {"formation_energy_eV_per_atom": -1.988, "energy_above_hull_meV_per_atom": 12, "cohesive_energy_eV_per_atom": 5.41, "band_gap_eV": 2.95, "gap_is_direct": false, "least_direct_gap_eV": 3.02, "density_g_per_cm3": 5.11, "volume_Å3_per_atom": 15.02, "magnetic_order": "none", "formation_energy_with_spin_orbit_eV_per_atom": -1.975, "band_gap_with_spin_orbit_eV": 2.94, "least_direct_gap_with_spin_orbit_eV": 3.01, "dimensions_of_bonding": 3, "is_polar": false, "nearest_neighbours_Å": {"Mo–O": 1.7, "Tl–O": 2.71}, "neighbours": {"Tl": "5 O at 2.71 to 2.88 Å", "Mo1, Mo2 and Mo4": "6 O (2 at 1.70 to 1.72, 2 at 1.91 to 1.98 and 2 at 2.24 to 2.40 Å, the nearest two 103 to 105° apart) [MoO₆ octahedron, uneven bonds, angles 71 to 108°]", "Mo3": "6 O (4 at 1.70 to 1.98 and 2 at 2.27 to 2.45 Å) [MoO₆ octahedron, uneven bonds, angles 71 to 107°]", "O1": "2 Mo at 1.91 and 1.94 Å (120° apart) and 1 Tl at 2.76 Å", "O2, O3, O8 and O9": "1 Mo at 1.70 Å and 1 Tl at 2.71 to 2.88 Å (Mo–O–Tl 128 to 154°)", "O4": "3 Mo (1 at 1.84, 1 at 2.24 and 1 at 2.26 Å)", "O5, O6 and O11": "2 Mo (1 at 1.71 to 1.73 and 1 at 2.34 to 2.45 Å) (168 to 173° apart)", "O7 and O10": "3 Mo (2 at 1.92 to 1.98 and 1 at 2.27 to 2.30 Å, the nearest two 142° apart)"}, "shortest_distances_of_other_pairs_Å": {"Mo–Mo": 3.33}, "lowest_mixture_of_other_formulas": [{"formula": "Tl2Mo4O13", "space_group": "Pbca", "share_of_atoms": 0.613, "formation_energy_eV_per_atom": -1.958, "structure_is_from": "the Materials Project"}, {"formula": "MoO3", "space_group": "P2_1/c", "share_of_atoms": 0.387, "formation_energy_eV_per_atom": -2.069, "structure_is_from": "the Materials Project"}], "energy_above_that_mixture_meV_per_atom": 12}, "structure": {"cell": {"a": 20.966, "b": 5.515, "c": 18.956, "beta": 121.82}, "sites": [["Tl", "8f", 0.1398, 0.2247, 0.1651], ["Mo", "4e", 0, 0.1173, 0.25], ["Mo", "8f", 0.0343, 0.2449, 0.9069], ["Mo", "8f", 0.1655, 0.3563, 0.8614], ["Mo", "8f", 0.1848, 0.3087, 0.5252], ["O", "8f", 0.0204, 0.0177, 0.1658], ["O", "8f", 0.0344, 0.2073, 0.9962], ["O", "8f", 0.0272, 0.4763, 0.6406], ["O", "8f", 0.0753, 0.1996, 0.82], ["O", "8f", 0.0761, 0.3071, 0.3025], ["O", "8f", 0.1246, 0.0771, 0.4697], ["O", "8f", 0.1301, 0.4229, 0.954], ["O", "8f", 0.1745, 0.341, 0.6079], ["O", "8f", 0.1771, 0.4045, 0.7802], ["O", "8f", 0.2222, 0.3622, 0.432], ["O", "8f", 0.2296, 0.1284, 0.9162]], "relaxed_in": "r²SCAN", "before_relaxation": {"source": "a calculated one from the Materials Project", "space_group": "C2/c", "cell": {"a": 21.006, "b": 5.654, "c": 19.02, "beta": 120.77}, "sites": [["Tl", "8f", 0.1445, 0.208, 0.1672], ["Mo", "4e", 0, 0.1107, 0.25], ["Mo", "8f", 0.0317, 0.2513, 0.9073], ["Mo", "8f", 0.1662, 0.359, 0.8624], ["Mo", "8f", 0.1837, 0.3063, 0.5256], ["O", "8f", 0.0218, 0.0118, 0.1654], ["O", "8f", 0.0292, 0.2151, 0.9963], ["O", "8f", 0.0312, 0.4762, 0.6409], ["O", "8f", 0.0755, 0.2031, 0.821], ["O", "8f", 0.0759, 0.3016, 0.3024], ["O", "8f", 0.1232, 0.0741, 0.4735], ["O", "8f", 0.1276, 0.4299, 0.9546], ["O", "8f", 0.1759, 0.3391, 0.6114], ["O", "8f", 0.1796, 0.4073, 0.7809], ["O", "8f", 0.2227, 0.364, 0.4332], ["O", "8f", 0.2296, 0.1299, 0.9158]]}}, "notes_on_the_results": {"notes": ["Through its 5 O, Tl shares corners with 6 Mo. Through its 6 O, Mo1 shares edges with 2 Mo, and corners with 2 Tl and 4 Mo (Mo–O–Mo 149 to 168°). Through its 6 O, Mo2 shares edges with 2 Mo, and corners with 3 Tl and 2 Mo (Mo–O–Mo 142 to 171°). Through their 6 O, Mo3 and Mo4 each share edges with 2 Mo, and corners with 1 Tl and 4 Mo (Mo–O–Mo 142 to 173°).", "The MoO₃ in the mixture lies 28 meV per atom below a measured form, which is in space group Pnma (COD 9014987).", "The relaxed crystal is itself among the listed phases, one from the Materials Project, and the Materials Project or the COD lists a sample in its space group.", "No moments survive from a start with parallel spins.", "The band gap is indirect, from a point near k = (1, 0.33, 0) to the zone-boundary point k = (1, 0, 0). The least direct gap lies at the zone-boundary point k = (1, 0, 0). Here k is in the reciprocal axes of the conventional cell."]}, "run_times": {"relaxation_and_ground_state": ["The learned potential PET-MAD, first guess at the structure, which DFT may not use (62 atoms): 23 s on 4 vCPUs (AMD EPYC).", "Our DFT code, r²SCAN single point, 2 runs (62 atoms): 14 s (12 k-points) and 25 s (16 k-points, spin-polarised) on 16 vCPUs (Intel Xeon).", "Our DFT code, r²SCAN relaxation, 2 runs (62 atoms): 56 s (16 k-points, 10 steps) and 58 s (54 k-points, 2 steps) on 16 vCPUs (Intel Xeon).", "Our DFT code, r²SCAN single point with band energies, 3 runs (62 atoms, 16 k-points): from 29 s (bands at 15 k-points) to 1.9 min (bands at 61 k-points) on 16 vCPUs (Intel Xeon), summing to 3.4 min.", "Our DFT code, r²SCAN+SOC single point with band energies (62 atoms, 12 k-points, bands at 12 k-points): 1.7 min on 16 vCPUs (Intel Xeon).", "Together these used 2.1 vCPU-hours."]}}